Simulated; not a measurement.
{"formula": "NaTl3Nb4O9(PO4)2", "space_group": "Ama2", "property": "spin–orbit splittings at the band edges", "method": {"name": "r²SCAN with spin–orbit coupling", "program": "dft", "known_error": "In our tests on 11 semiconductors with no atom heavier than tellurium, r²SCAN's split-off energies were typically 5% under the measured ones (in Carrier and Wei, arXiv:cond-mat/0403409), while its gaps are usually too narrow, and its spin splittings have had only one test against measurement (Sakano et al., arXiv:1205.3005)."}, "notes": ["The bands, and so the gap, were made self-consistent with spin–orbit coupling, with no atom moved.", "Coordinates of k are in the reciprocal axes of the conventional cell.", "The remaining notes are on the crystal's structure and ground state.", "The gap in r²SCAN is typically 20 to 30% too narrow, by our tests."], "structure": {"cell": {"a": 7.363, "b": 21.387, "c": 9.911}, "sites": [["Na", "4a", 0, 0, -0.0011], ["Tl", "4b", 0.25, 0.0282, 0.2905], ["Tl", "4b", 0.25, 0.1986, 0.1163], ["Tl", "4b", 0.25, 0.3606, 0.3025], ["Nb", "4a", 0, 0, 0.629], ["Nb", "4b", 0.25, 0.2366, 0.721], ["Nb", "8c", -0.0004, 0.3463, 0.9391], ["P", "4b", 0.25, 0.0876, 0.8575], ["P", "4b", 0.25, 0.385, 0.6631], ["O", "4b", 0.25, 0.0747, 0.0077], ["O", "4b", 0.25, 0.1501, 0.3647], ["O", "4b", 0.25, 0.1594, 0.8338], ["O", "4b", 0.25, 0.3157, 0.6099], ["O", "4b", 0.25, 0.3541, 0.9931], ["O", "4b", 0.25, 0.4297, 0.5447], ["O", "4b", 0.25, 0.4718, 0.1584], ["O", "8c", 0.0427, 0.065, 0.5048], ["O", "8c", 0.0618, 0.2723, 0.8298], ["O", "8c", 0.0672, 0.1972, 0.5945], ["O", "8c", 0.0751, 0.0613, 0.7927], ["O", "8c", 0.0785, 0.3934, 0.7516]], "relaxed_in": "r²SCAN", "starting_structure": "a measured one from the Crystallography Open Database"}, "values": {"r²SCAN_gap_without_the_coupling_eV": 2.99, "r²SCAN_gap_with_the_coupling_eV": 2.99, "valence_top_at": "near k = (0.08, 0, 0)", "conduction_bottom_at": "Γ", "valence_spin_splitting_meV": 3, "valence_spin_splitting_coefficient_α_eV_Å": "under 0.05", "conduction_spin_splitting_meV": 0, "conduction_spin_splitting_coefficient_α_eV_Å": "under 0.05"}, "ground_state": {"method": "r²SCAN", "program": "dft", "energy_above_hull_meV_per_atom": 0, "magnetic_order": "none"}, "notes_on_the_results": {"notes": ["Without the coupling, neither edge is a threefold level that lies clear of the other bands, so no split-off energy is given.", "Spins at the valence edge: the band's two branches lie 3.3 meV apart. The edge lies 0.071 Å⁻¹ from Γ, where time reversal makes them meet, and 2.1 meV higher than the band there. Near Γ they have no splitting that is linear in k, or one with a coefficient under 0.05 eV Å. The fit gives about 0.024, which is too small to be resolved here.", "Spins at the conduction edge: the band's two branches lie within 1 meV of each other. Near Γ they have no splitting that is linear in k, or one with a coefficient under 0.05 eV Å. The fit gives about 0.022, which is too small to be resolved here."]}, "run_times": {"this_property": ["r²SCAN+SOC single point with band energies (54 atoms, 16 k-points, with a search for the band edges over many further k-points): 6.9 min on 16 vCPUs (AMD EPYC)."]}}